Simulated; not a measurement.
{"formula": "Y2Ir4ZnGe3", "space_group": "P-4m2", "property": "plasma frequency and Fermi velocity", "method": {"name": "r²SCAN", "program": "The DFT code and BoltzTraP2 26.3.1", "known_error": "In our tests on 28 metals, its plasma frequencies missed the measured ones by 13% in the median and were mostly too high, most of all in the magnets Fe and FeSn, at 1.7 and 2.6 times the measured."}, "notes": ["BoltzTraP2 interpolated the bands from 288 irreducible k-points. The sums over the Fermi surface are at 300 K, without spin–orbit coupling. The plasma frequency is Drude's, unscreened. All electrons are taken to have one mean free path λ, which isn't calculated. Correlations that make electrons heavier are left out."], "values": {"plasma_frequency_eV": 3.94, "rms_fermi_velocity_1e5_m_per_s": 4.26, "resistivity_times_mean_free_path_1e-16_ohm_m2": 14.9, "lowest_plasma_frequency_eV": 3.25, "highest_plasma_frequency_eV": 4.24, "resistivity_times_mean_free_path_along_best_axis_1e-16_ohm_m2": 13.6, "resistivity_times_mean_free_path_along_worst_axis_1e-16_ohm_m2": 18.2}, "structure": {"cell": {"a": 4.143, "c": 10.28}, "sites": [["Y", "2g", 0, 0.5, 0.2494], ["Ir", "1a", 0, 0, 0], ["Ir", "1b", 0.5, 0.5, 0], ["Ir", "2g", 0, 0.5, 0.6356], ["Zn", "1c", 0.5, 0.5, 0.5], ["Ge", "1d", 0, 0, 0.5], ["Ge", "2g", 0, 0.5, 0.8689]], "relaxed_in": "r²SCAN", "starting_structure": "a calculated one from the Alexandria database"}, "ground_state": {"method": "r²SCAN", "program": "dft", "energy_above_hull_meV_per_atom": 47, "magnetic_order": "none"}, "notes_on_the_results": {"notes": ["The plasma frequency is 4.24 eV in the ab plane and 3.25 along c, with a root mean square of 3.94. On their own k-mesh, these sums have 0.58 states per eV and atom at the Fermi level.", "The resistivity times λ is 13.6 × 10⁻¹⁶ Ω m² in the ab plane and 18.2 along c, with a harmonic mean of 14.9."]}, "run_times": {"this_property": ["r²SCAN single point with band energies (10 atoms, 256 k-points, bands at 50 k-points): 28 s on 4 vCPUs (AMD EPYC).", "r²SCAN single point with band energies, 4 runs (10 atoms, 256 k-points): from 12 s (bands at 126 k-points) to 26 s (bands at 320 k-points) on 16 vCPUs (AMD EPYC), summing to 82 s.", "BoltzTraP2, band interpolation and Boltzmann transport, 3 runs (10 atoms, 7 bands): from 4 s (50 irreducible k-points) to 4 s (288 irreducible k-points) on 4 vCPUs (AMD EPYC), summing to 12 s.", "Together these used 25 vCPU-minutes."]}}